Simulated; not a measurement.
{"formula": "CaLaC4", "space_group": "C2/m", "property": "Bader charges", "method": {"name": "r²SCAN, with Bader's analysis of the density", "program": "our DFT code", "known_error": "In our tests on over 100 crystals, our DFT code's and VASP's mean charges of an element differed by 0.01 e in the median, and by about 0.3 e at most, in perchlorates, where our DFT code's match a calculation with all the electrons."}, "notes": ["Sites are numbered by element in the order of the structure's list, and are given only where an element's atoms differ by 0.05 e or more.", "A Bader charge is not an oxidation state: in a salt it's usually smaller, and in an alloy it also counts how the atoms share the space.", "Our own script averages the atoms' charges, and gives any maximum of the density on a bond between two like atoms of a non-metal or metalloid to those atoms.", "Electrons between the atoms, as in an electride, count as an atom's unless the density has a maximum there."], "structure": {"cell": {"a": 7.573, "b": 3.92, "c": 7.541, "beta": 117.96}, "sites": [["Ca", "2a", 0, 0, 0], ["La", "2d", 0, 0.5, 0.5], ["C", "4i", 0.1971, 0, 0.8041], ["C", "4i", 0.2963, 0, 0.7069]], "relaxed_in": "r²SCAN", "starting_structure": "a calculated one, made by putting other elements into a structure from the Materials Project or the Crystallography Open Database and relaxing it with the learned potential PET-OMat"}, "values": {"mean_charges_e": {"Ca": 1.54, "La": 1.9, "C": -0.86}, "charges_of_unlike_sites_e": {"C1": -0.82, "C2": -0.91}, "mean_basin_volumes_Å3": {"Ca": 13.1, "La": 20.4, "C": 16.3}}, "ground_state": {"method": "r²SCAN", "program": "our DFT code", "energy_above_hull_meV_per_atom": 70, "magnetic_order": "none"}, "run_times": {"this_property": ["Our DFT code, r²SCAN single point with Bader charges (6 atoms, 1,029 k-points): 19 s on 4 vCPUs (AMD EPYC)."]}}